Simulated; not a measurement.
{"step": "CO2* → CO* + O*", "covered_by": "CO*, 8 in the cell, or 7.1 a nm²", "face": "Mo(110)", "about": "Part of a network of reactions for the thermal atomic layer deposition of Mo on itself. The slab was cut from the crystal at rev-vdW-DF2's lattice (a = 3.149 Å), and is 6.7 Å thick, with its lowest 50% of atoms held. In rev-vdW-DF2's tests of this slab with Cl, CO and an adatom, a finer k-mesh than the energies' moved an energy of adsorption by up to 0.03 eV (1.5%), a wider cell (where the site was the same) by 0.02 eV (0.8%), and more held layers by 0.02 eV (0.9%), where the percentages are of those energies' mean size. ", "method": "Plane-wave PAW DFT in our DFT code. rev-vdW-DF2 made the structures and vibrations, from starts that learned potentials proposed, and r²SCAN+rVV10, optB88-vdW and RPBE are single points on those structures. optB88-vdW is close kin to rev-vdW-DF2, so their agreement shows little. RPBE has no dispersion, so it binds large fragments too weakly, to the slab and to each other. A star marks what is adsorbed. Energies are electronic, with no zero-point energy unless they say so. PET-MAD ran with D3 dispersion. The slab is Mo64, with its lowest 32 atoms held, in a cell of 1.12 nm² by 22.5 Å, with a dipole correction. Its k-mesh is 2×2 shifted for structures and 3×3 for energies, which are extrapolated from a Gaussian smearing of 0.2 eV. Each energy had a search for lower electronic states. rev-vdW-DF2's also tested for a magnet, and the other methods have spin only where it found one. In a bond or a structure the slab's atoms are marked (s) and the layer's (l), and z is from the slab's highest atom under the layer alone. Atoms count as bonded within 1.22 times the sum of their covalent radii plus 0.1 Å, and hollows of different stacking aren't told apart. Wavenumbers are with the slab held still, so by the reduced mass the stretch of a bond to one of its atoms is too low, by up to about half where that atom is much the lighter. The layer is held still too, so the stretch of a heavy atom's bond to one of its light atoms can be several times too low. The layer's copies are spectators, and whatever the equation names is added to them. Every structure has that same count, which stay whole on the slab but are arranged anew, and its energy is taken against the layer alone, as its own search arranged it, which needn't be the lowest way. What is added can squeeze the spectators into the rest of a small cell, which can cost more than on a wide face at this coverage. Only a metal atom that is added, bare or in a complex, may bond to spectators, and not if one of its ligands is their like. Any other bond to one counts as another species, and so as another step. Whether such a layer would form, or last at a process's temperature, isn't tested here. Each reactant and product is at its lowest found, in a cell of its own with the whole layer.", "the_layer_alone_in_rev-vdW-DF2": {"copies_by_their_bonds": {"C to 3 Mo": 8}}, "search": "The learned potential PET-MAD began 18 scans and 40 guesses with the bonds half made, tried tops in 80 further arrangements of the spectators, and refined the lowest. DFT tried 3 of its lowest paths, and a lower one may exist. Moves between sites, of the spectators too, are taken to be faster than the step.", "known_errors": ["Against 15 barriers of small molecules on Ru, Rh, Ir and NiAl, derived from measurements (three are those of functionals that match molecular beams, one of them RPBE), the mean absolute error was 0.41 eV (46% of the mean size) in rev-vdW-DF2, 0.50 (55%) in r²SCAN+rVV10, 0.35 (39%) in optB88-vdW and 0.16 (18%) in RPBE. On average rev-vdW-DF2 put the 7 from the gas 0.56 eV (77%) too low, the 5 splittings on the surface 0.29 eV (31%) too low and the 3 recombinations 0.28 eV (22%) too high. In rev-vdW-DF2, 29 differences between them of over 0.2 eV (0.87 on average) were 58% off, and 86% had the right sign. So rev-vdW-DF2 missed our pass mark (0.2 eV and 25%, with differences under 50% off and 85% right in sign). RPBE met it. Trends between faces are barely tested. No measured case had a halogen, a precursor or a large ligand, or was on Mo or a silicide.", "That check is of clean faces. Among spectators only two values were checked, water's binding among O on Ru and CO's barrier to burning among O on Rh (with 0.44 of a layer, against the measured 0.5), and the mean absolute error was 0.18 eV (20% of the mean size) in rev-vdW-DF2, 0.33 (37%) in r²SCAN+rVV10, 0.18 (21%) in optB88-vdW and 0.27 (30%) in RPBE. These are too few for a pass.", "A lower arrangement may exist. A fragment that is no step's reactant has seldom had such a start.", "Of 161 random states and tops on covered faces, a search twice as long from another seed found one lower by over 0.1 eV for 29 (18%), by 1.12 eV at most, and only a higher one for 25. It found one for 1 of the 2 that had none.", "In 14 random cases with no spin in the narrower cells, VASP's r²SCAN+rVV10 gave the saddles' heights over their two ends within 0.008 eV of this program's on average (1.0% of their mean size), and 0.04 eV at worst."], "outcome": "On the lowest proposed path DFT found no saddle, and its start relaxed straight to the products. The top is no stationary point: DFT relaxed it with its reacting coordinates held where PET-MAD's path was highest, and with springs on any other bond within the adsorbate that was about to part.", "top_above_the_reactants_eV": {"covered": {"rev-vdW-DF2": 0.14, "r²SCAN+rVV10": 0.13, "optB88-vdW": 0.06, "RPBE": 0.01, "range": "0.13 eV, of values near zero (0.08 eV without RPBE)"}, "clean": {"rev-vdW-DF2": 0.27, "r²SCAN+rVV10": 0.3, "optB88-vdW": 0.24, "RPBE": 0.19}}, "top_above_the_free_molecule_eV": {"covered": {"rev-vdW-DF2": -0.87, "r²SCAN+rVV10": -1.08, "optB88-vdW": -1.0, "RPBE": 0.08, "range": "1.16 eV, 153% of their mean size (0.21 eV without RPBE)", "signs": "differ, but only by RPBE's"}, "clean": {"rev-vdW-DF2": -1.29, "r²SCAN+rVV10": -1.47, "optB88-vdW": -1.3, "RPBE": -0.39}}, "top_above_the_products_eV": {"covered": {"rev-vdW-DF2": 1.59, "r²SCAN+rVV10": 1.78, "optB88-vdW": 1.62, "RPBE": 1.47, "range": "0.31 eV, 19% of their mean size (0.19 eV without RPBE)"}, "clean": {"rev-vdW-DF2": 1.74, "r²SCAN+rVV10": 1.86, "optB88-vdW": 1.76, "RPBE": 1.77}}, "reaction_energy_eV": {"covered": {"rev-vdW-DF2": -1.45, "r²SCAN+rVV10": -1.66, "optB88-vdW": -1.55, "RPBE": -1.45, "range": "0.21 eV, 14% of their mean size (0.21 eV without RPBE)", "signs": "agree"}, "clean": {"rev-vdW-DF2": -1.47, "r²SCAN+rVV10": -1.56, "optB88-vdW": -1.51, "RPBE": -1.58}}, "rates": {"about": "By transition-state theory, at kT/h over the highest in free energy of the top and the two sides, with no tunnelling, diffusion or count of equivalent paths. Where two fragments meet, a constant is per site, and is to be multiplied by both coverages. The adsorbate's atoms vibrate harmonically on a rigid slab, with imaginary modes and those under 50 cm⁻¹ raised to that, which understates the entropy of what is loosely bound. They leave out the layer's own vibrations and the entropy of its arrangements.", "°C": [200, 300, 400], "forward": {"rev-vdW-DF2_zero_point_change_to_the_top_eV": -0.05, "rev-vdW-DF2_prefactor_over_the_top_at_300_°C_per_s": "2.0e+13", "log10_rate_constant_per_s": {"rev-vdW-DF2": [12.3, 12.5, 12.7], "r²SCAN+rVV10": [12.4, 12.6, 12.8], "optB88-vdW": [13.0, 13.1, 13.1], "RPBE": [13.0, 13.1, 13.1], "range": [0.7, 0.6, 0.4], "range_without_RPBE": [0.7, 0.6, 0.4]}}, "backward": {"rev-vdW-DF2_zero_point_change_to_the_top_eV": -0.01, "rev-vdW-DF2_prefactor_over_the_top_at_300_°C_per_s": "3.5e+12", "log10_rate_constant_per_s": {"rev-vdW-DF2": [-4.2, -1.3, 0.8], "r²SCAN+rVV10": [-6.3, -3.0, -0.7], "optB88-vdW": [-4.7, -1.7, 0.4], "RPBE": [-3.6, -0.8, 1.2], "range": [2.7, 2.2, 1.9], "range_without_RPBE": [2.1, 1.7, 1.5]}}, "from_the_gas": {"about": "Of an ideal gas that is trapped at every collision, and then either leaves or takes this step, on 15 sites a nm². It assumes a free way to where the path begins, which may be a ready hole in the layer, so the real chance may be orders of magnitude lower.", "collisions_per_site_and_s_at_10_Pa": [12000.0, 11000.0, 10000.0], "log10_chance_per_collision_if_the_way_in_is_free": {"rev-vdW-DF2": [0.0, 0.0, 0.0], "r²SCAN+rVV10": [0.0, 0.0, 0.0], "optB88-vdW": [0.0, 0.0, 0.0], "RPBE": [-4.5, -4.3, -4.1], "range": [4.5, 4.3, 4.1], "range_without_RPBE": [0.0, 0.0, 0.0]}}}, "in_rev-vdW-DF2": {"apart": {"CO2*": "O to 2 Mo; C to 3 Mo; O to 1 Mo", "CO*": "C to 3 Mo", "O*": "O to 3 Mo"}, "along_the_path": {"top": {"eV_against_the_top_on_the_structures_mesh": 0.0, "parting_C2–O3_Å": 1.56, "bonded": "C to 3 Mo; O to 3 Mo"}, "after": {"eV_against_the_top_on_the_structures_mesh": -1.35, "parting_C2–O3_Å": 2.83, "bonded": "C to 1 Mo; O to 3 Mo"}}, "at_the_top": {"bonds_to_the_slab_Å": {"C2–Mo(s)": [2.19, 2.4, 2.42], "O3–Mo(s)": [2.09, 2.2, 2.21]}, "own_bonds_Å": {"O1–C2": 1.2, "C2–O3": 1.56}, "bader_charge_e": -1.23, "bader_charges_e": {"O1": -1.05, "C2": 0.81, "O3": -0.98}, "work_function_eV": {"the_layer_alone": 6.35, "with_it": 6.41}, "wavenumbers_cm-1": "277i 123 194 271 296 366 381 626 1688", "to_the_nearest_spectators_Å": ["O1–O(l) 3.02", "O3–C(l) 3.14", "C2–C(l) 3.20"], "structure_Å": "O1 0.00 0.00 2.69; C2 -0.28 0.23 1.55; O3 -1.53 1.13 1.27; Mo(s) -1.89 -0.62 -0.01; Mo(s) 0.88 -0.57 -0.13; Mo(s) 0.01 2.07 -0.01; Mo(s) -2.77 2.01 -0.16; O(l) 2.90 0.86 2.71; C(l) -2.69 4.03 1.61; C(l) -2.78 -1.76 1.38"}}, "doubts": ["The barrier to getting through the layer from the gas has no estimate here, and may be what limits this step."], "notes_on_the_results": {"doubts": ["Another path has a saddle in rev-vdW-DF2, at +0.28 eV from this top."]}, "run_times": ["a search for a fragment's layers with the learned potential PET-MAD (104 atoms): 2,762 s on 16 vCPUs (AMD EPYC).", "anneals by molecular dynamics, and relaxations with a learned potential, and not DFT (80 atoms): 121 s on one shared H100.", "relaxations with a learned potential, and not DFT (80 atoms): 1 s on one shared H100.", "rev-vdW-DF2 relaxation of a slab in our DFT code, 4 runs (80 atoms): 62 to 118 s each on 16 vCPUs (AMD EPYC).", "rev-vdW-DF2 single point on a slab in our DFT code, with a search for lower electronic states, 3 runs (80 to 83 atoms): 67 to 267 s each on 16 vCPUs (AMD EPYC, Intel Xeon).", "a search for a fragment's poses with the learned potential PET-MAD (67 atoms): 138 s on 16 vCPUs (AMD EPYC).", "a search for a step's saddles with the learned potential PET-MAD, 2 runs (67 to 83 atoms): 325 to 1,403 s each on 16 vCPUs (AMD EPYC).", "a search for a fragment's poses among spectators with the learned potential PET-MAD (83 atoms): 357 s on 16 vCPUs (AMD EPYC).", "rev-vdW-DF2 search for a saddle and its ends in our DFT code, with the learned potential PET-MAD choosing the steps (83 atoms): 1,126 s on 16 vCPUs (AMD EPYC).", "r²SCAN+rVV10 single point on a slab in our DFT code, with a search for lower electronic states, 2 runs (80 to 83 atoms): 118 to 146 s each on 16 vCPUs (AMD EPYC).", "optB88-vdW single point on a slab in our DFT code, with a search for lower electronic states, 2 runs (80 to 83 atoms): 43 to 115 s each on 16 vCPUs (AMD EPYC, Intel Xeon).", "RPBE single point on a slab in our DFT code, with a search for lower electronic states, 2 runs (80 to 83 atoms): 37 to 73 s each on 16 vCPUs (AMD EPYC, Intel Xeon).", "rev-vdW-DF2 force constants of an adsorbate by finite differences in our DFT code (83 atoms): 229 s on 16 vCPUs (AMD EPYC)."]}